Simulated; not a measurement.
{"formula": "Cu3Fe4V6O24", "space_group": "P1", "property": "refractive index and optical absorption", "method": {"name": "r²SCAN+U by independent particles, moved to HSE06's gap, without excitons, local fields, phonons or spin–orbit coupling", "program": "dft", "known_error": "We have no test on magnets, and in our tests on 54 other crystals with direct gaps over 1.2 eV, it missed the refractive index measured below the gap by 3% on average."}, "notes": ["The onsets share the error of HSE06's gap. In our tests on 44 magnetic insulators of 3d metals, HSE06 missed the measured gap, mostly an edge of absorption, by 0.7 eV on average, and was usually too wide.", "Coordinates of k are in the reciprocal axes of the conventional cell.", "The remaining notes are on the crystal's structure and ground state.", "r²SCAN+U can choose the wrong magnetic order, or give one to a crystal that really has none."], "caution": "Some of these results are doubtful; see the notes after them.", "values": {"refractive_index_at_long_wavelengths": 2.11, "electronic_permittivity": 4.46, "refractive_index_at_589_nm": 2.19, "refractive_index_at_589_nm_by_polarisation": {"at 32° from c": 2.11, "at 22° from a": 2.21, "at 17° from b": 2.23}, "birefringence_at_long_wavelengths": 0.104, "birefringence_at_589_nm": 0.12, "abbe_number": 20, "onset_of_direct_absorption_at_1_per_μm_eV": 3.37, "onset_above_band_gap_eV": 0.1, "onset_of_direct_absorption_at_10_per_μm_eV": 3.56, "direct_absorption_at_589_nm_per_μm": 0, "efficiency_of_an_ideal_solar_cell_0.5_μm_thick_by_direct_absorption_percent": 1.6}, "structure": {"cell": {"a": 6.576, "b": 8.023, "c": 9.761, "alpha": 106.26, "beta": 103.54, "gamma": 102.26}, "sites": [["Cu", "1a", 0, 0, 0], ["Cu", "1a", 0.272, 0.7817, 0.2792], ["Cu", "1a", 0.7189, 0.2016, 0.7041], ["Fe", "1a", 0.048, 0.7075, 0.5144], ["Fe", "1a", 0.3857, 0.4454, 0.1114], ["Fe", "1a", 0.6251, 0.5515, 0.8929], ["Fe", "1a", 0.9627, 0.2984, 0.4951], ["V", "1a", 0.114, 0.6066, 0.8424], ["V", "1a", 0.2241, 0.156, 0.7733], ["V", "1a", 0.4193, 0.2362, 0.3856], ["V", "1a", 0.5957, 0.7736, 0.6282], ["V", "1a", 0.7835, 0.8464, 0.2328], ["V", "1a", 0.8958, 0.3962, 0.1679], ["O", "1a", 0.0066, 0.2111, 0.671], ["O", "1a", 0.0801, 0.5614, 0.6517], ["O", "1a", 0.1338, 0.5212, 0.1556], ["O", "1a", 0.1364, 0.8225, 0.9278], ["O", "1a", 0.1861, 0.9394, 0.6891], ["O", "1a", 0.211, 0.1916, 0.9577], ["O", "1a", 0.242, 0.2882, 0.478], ["O", "1a", 0.3189, 0.0168, 0.2723], ["O", "1a", 0.3354, 0.537, 0.9272], ["O", "1a", 0.3476, 0.742, 0.4977], ["O", "1a", 0.4475, 0.3633, 0.2733], ["O", "1a", 0.4787, 0.2689, 0.7698], ["O", "1a", 0.5281, 0.7287, 0.2298], ["O", "1a", 0.568, 0.6356, 0.7322], ["O", "1a", 0.6685, 0.2757, 0.5219], ["O", "1a", 0.6743, 0.4592, 0.0767], ["O", "1a", 0.7062, 0.9897, 0.7546], ["O", "1a", 0.7697, 0.7263, 0.5302], ["O", "1a", 0.7961, 0.8114, 0.0486], ["O", "1a", 0.8229, 0.0627, 0.3232], ["O", "1a", 0.8771, 0.1816, 0.0857], ["O", "1a", 0.8824, 0.4814, 0.8576], ["O", "1a", 0.9266, 0.4431, 0.3578], ["O", "1a", 0.9977, 0.7821, 0.3294]], "relaxed_in": "r²SCAN+U (U = 2.5 eV on Fe and 1 eV on V)", "starting_structure": "a measured one from the Crystallography Open Database"}, "ground_state": {"method": "r²SCAN+U", "program": "dft", "energy_above_hull_meV_per_atom": 0, "magnetic_order": "ferrimagnetic", "kind_of_order_is_decided_in_this_method": false}, "notes_on_the_results": {"notes": ["Every transition is moved up by 2.14 eV, which makes the least direct gap 3.36 eV, as in HSE06. The band gap in HSE06 is 3.27 eV, and without a phonon or the flip of a spin nothing is absorbed between the two.", "The transition across r²SCAN+U's least direct gap, at the zone-boundary point k = (0.5, 0, −0.5), is forbidden or nearly so: its Kane energy 2|p|²/m is under 0.01 eV. The first transition at that point whose mean Kane energy is 1 eV or more lies 2.66 eV higher.", "Some polarisation reaches 1 per μm at 3.36 eV, and at 3.55 eV all of them do, a spread of 0.19 eV. The first polarisation lies at 35° from b and the last at 14° from a, 90° apart. In between, the strongest absorption falls back to 1.7 per μm, at 3.50 eV.", "Up to 10 eV, the mean ε₂, smoothed, has peaks of 0.68 at 3.6 eV and 5.7 at 7.4 eV.", "The shift exceeds the gap that it corrects, so the strength of the absorption near the edge is uncertain. Where that absorption is strong, the index is uncertain too, even at long wavelengths. In a magnet one shift for all transitions is crude, and those within an ion's own shell, which colour many such crystals, are missing.", "The remaining notes are on the crystal's structure and ground state.", "The crystal's relaxation began in space group P-1 with 37 atoms in the primitive cell, and didn't keep that symmetry.", "The magnetic order is undecided, since the lowest states are too close to rank with confidence.", "The gap depends on the order: in r²SCAN+U and on the same k-points, another state, with opposed spins and no net moment, has a gap that is 0.15 eV narrower.", "The crystal has moments on Cu, which has no U, and in our tests on such compounds the gap in r²SCAN+U was typically a third of HSE06's."]}, "run_times": {"this_property": ["HSE06 single point with band energies (37 atoms, 20 k-points, bands at 7 k-points, spin-polarised): 3.3 min on 32 vCPUs (AMD EPYC).", "r²SCAN+U single point with independent-particle optics, 2 runs (37 atoms, 96 k-points, spin-polarised): 5.5 min (1 k-point for the optics, 97 empty bands) and 57 min (153 empty bands) on 16 vCPUs (AMD EPYC).", "Together these used 18 vCPU-hours."]}}